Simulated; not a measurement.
{"formula": "BaYAgSeS2", "space_group": "Cmcm", "property": "band gap under pressure", "method": {"name": "r²SCAN+rVV10, from cells of slightly less and more volume with the shape and atoms relaxed, at 0 K", "program": "dft", "known_error": "In our tests of r²SCAN on nine mostly stiff crystals without moments, the gap's dE/d ln V was on average 1.0 eV from the measured one and its dE/dP 7 meV per GPa, though a soft crystal's error per GPa can be many times that."}, "notes": ["The remaining notes are on the crystal's structure and ground state.", "r²SCAN+rVV10 puts Cu's and Ag's filled d levels too high, so such a compound's gap is typically 0.6 to 1.1 eV too narrow, and can close."], "caution": "Some of these results are doubtful; see the notes after them.", "structure": {"cell": {"a": 4.138, "b": 13.875, "c": 10.542}, "sites": [["Ag", "4c", 0, 0.4679, 0.25], ["Ba", "4c", 0, 0.7575, 0.25], ["Y", "4a", 0, 0, 0], ["Se", "4c", 0, 0.0836, 0.25], ["S", "8f", 0, 0.3688, 0.0524]], "relaxed_in": "r²SCAN+rVV10", "starting_structure": "a calculated one from the Open Quantum Materials Database"}, "values": {"gap_slope_with_pressure_meV_per_GPa": -10.6, "gap_slope_with_log_volume_eV": 0.55, "least_direct_gap_slope_with_log_volume_eV": null, "hydrostatic_bulk_modulus_GPa": 51.5}, "ground_state": {"method": "r²SCAN+rVV10", "program": "dft", "energy_above_hull_meV_per_atom": 40, "band_gap_eV": 1.8, "magnetic_order": "none"}, "notes_on_the_results": {"notes": ["With 2% less and more volume (steps of 0.02 in ln V), and the shape and atoms relaxed, the pressure changes by +1.08 and −0.98 GPa, which is a bulk modulus of 51.5 GPa. Each 1% of volume changes a by 0.23%, b by 0.41% and c by 0.36%.", "The r²SCAN+rVV10 gap changes by −13 meV when squeezed and by +9 meV when stretched, so dE/d ln V is 0.55 eV and dE/dP is −10.6 meV per GPa.", "The least direct gap changes by −3 meV when squeezed and by −8 meV when stretched. Those make no single slope. The squeezed side alone gives a dE/d ln V of 0.15 eV and the stretched side −0.39, and neither counts as a result.", "In this method a strain lowers the structure's energy, so it is mechanically unstable, and these results are for it with its symmetry kept.", "A slope of under 1 eV in the volume is within the method's error, so even its sign is unsure."]}, "run_times": {"this_property": ["r²SCAN+rVV10 relaxation in a fixed cell, 6 runs (12 atoms, 144 k-points): from 9 s (1 step) to 19 s (4 steps) on 16 vCPUs, summing to 84 s.", "r²SCAN+rVV10 single point with band energies, 2 runs (12 atoms, 48 k-points, bands at 31 k-points): 16 to 18 s each on 4 vCPUs (AMD EPYC).", "r²SCAN+rVV10 single point with band energies (12 atoms, 48 k-points, bands at 54 k-points): 9 s on 16 vCPUs (AMD EPYC).", "Together these used 27 vCPU-minutes."]}}